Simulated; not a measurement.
{"formula": "K3Ag3HgBr8", "space_group": "R-3m", "property": "relaxed structure and formation energy", "method": {"name": "r²SCAN+rVV10", "program": "dft"}, "notes": ["A learned potential took the relaxation's first steps, and DFT finished it. No distortion of lower symmetry was looked for, except any that an order of spins or orbitals brings, so the crystal may be unstable against one.", "The values with spin–orbit coupling rest on a further run, with no atom moved. All the others leave it out.", "The hull is built from a list of measured and predicted phases of these elements, in the same method. Most of those were relaxed by a learned potential and then loosely by DFT, which in a few left the potential's cell as it was.", "In our tests the cohesive energies of 22 transition metals missed by 0.4 eV per atom on average, and a compound carries its elements' errors in proportion.", "A label such as Br1 counts that element's sites, in the structure's order.", "The formation energy is relative to bcc K, fcc Ag, solid Hg and solid Br₂.", "Our list of phases has no other structure of this formula, so none was compared.", "r²SCAN+rVV10 puts Cu's and Ag's filled d levels too high, so such a compound's gap is typically 1 to 2 eV too narrow, and can close."], "structure": {"cell": {"a": 8.423, "c": 21.917}, "sites": [["K", "9d", 0.5, 0, 0.5], ["Ag", "9e", 0.5, 0, 0], ["Hg", "3a", 0, 0, 0], ["Br", "6c", 0, 0, 0.2618], ["Br", "18h", 0.1648, 0.8352, 0.0701]], "relaxed_in": "r²SCAN+rVV10", "before_relaxation": {"source": "a calculated one from the Alexandria database", "space_group": "C2/m", "cell": {"a": 15.198, "b": 8.52, "c": 8.92, "beta": 123.9}, "sites": [["K", "2a", 0, 0, 0], ["K", "4e", 0.25, 0.25, 0], ["Ag", "2d", 0, 0.5, 0.5], ["Ag", "4f", 0.25, 0.25, 0.5], ["Hg", "2c", 0, 0, 0.5], ["Br", "4i", 0.2348, 0, 0.7044], ["Br", "4i", 0.2585, 0, 0.2874], ["Br", "8j", 0.0084, 0.2464, 0.2905]]}}, "values": {"formation_energy_eV_per_atom": -1.043, "energy_above_hull_meV_per_atom": 41, "cohesive_energy_eV_per_atom": 2.7, "band_gap_eV": 1.78, "gap_is_direct": false, "least_direct_gap_eV": 1.88, "density_g_per_cm3": 4.74, "volume_Å3_per_atom": 29.92, "magnetic_order": "none", "formation_energy_with_spin_orbit_eV_per_atom": -1.037, "band_gap_with_spin_orbit_eV": 1.72, "least_direct_gap_with_spin_orbit_eV": 1.83, "dimensions_of_bonding": 3, "is_polar": false, "nearest_neighbours_Å": {"Hg–Br": 2.85, "Ag–Br": 2.89, "K–Br": 3.2}, "neighbours": {"K": "6 Br (2 at 3.20 and 4 at 3.21 Å) [KBr₆ octahedron, angles 81 to 99°]", "Ag": "6 Br at 2.89 Å [AgBr₆ octahedron, angles 85 to 95°]", "Hg": "6 Br at 2.85 Å [HgBr₆ octahedron, angles 86 to 94°]", "Br1": "3 Ag at 2.89 Å and 3 K at 3.20 Å", "Br2": "1 Hg at 2.85 Å, 2 Ag at 2.89 Å and 2 K at 3.21 Å"}, "lowest_mixture_of_other_formulas": [{"formula": "K4HgBr6", "space_group": "P4/mnc", "share_of_atoms": 0.489, "formation_energy_eV_per_atom": -1.602, "structure_is_by_analogy": true}, {"formula": "AgBr", "space_group": "Fm-3m", "share_of_atoms": 0.4, "formation_energy_eV_per_atom": -0.436, "structure_is_from": "the Materials Project"}, {"formula": "KHgBr3", "space_group": "Pnma", "share_of_atoms": 0.111, "formation_energy_eV_per_atom": -1.136, "structure_is_by_analogy": true}], "energy_above_that_mixture_meV_per_atom": 41}, "notes_on_the_results": {"notes": ["The crystal's relaxation began in space group C2/m with 15 atoms in the primitive cell, and ended within 0.03 Å of the higher symmetry of space group R-3m.", "Through its 6 Br, Ag shares edges with 4 Ag and 2 Hg. Through its 6 Br, Hg shares edges with 6 Ag. That count leaves out K.", "No moments survive from a start with parallel spins.", "The band gap is indirect, from the zone-boundary point k = (0, 0, 1.5) to Γ. The least direct gap lies at Γ. Here k is in the reciprocal axes of the conventional cell."], "on_the_method": {"known_error": "On compounds with a large volume per atom in our tests, it missed measured formation enthalpies by 0.06 eV per atom and volumes by 1.7% on average. Its competing phases and elements may have used any of our builds. Put on one zero, their energies agreed within 0.13 meV per atom in nine of ten, but about one magnetic run in fifty ended in another state."}}, "run_times": {"relaxation_and_ground_state": ["The learned potential PET-MAD, first guess at the structure, which DFT may not use (15 atoms): 17 s on 4 vCPUs (Intel Xeon).", "r²SCAN+rVV10 single point (15 atoms, 3×3×3 k-mesh, spin-polarised): 19 s on 16 vCPUs (AMD EPYC).", "r²SCAN+rVV10 single point (15 atoms, 16 k-points): 11 s on 4 vCPUs (Intel Xeon).", "r²SCAN+rVV10 relaxation, 3 runs (15 atoms): from 6 s (3×3×3 k-mesh, 4 steps) to 27 s (100 k-points, 2 steps) on 16 vCPUs, summing to 45 s.", "r²SCAN+rVV10 single point with band energies, 2 runs (15 atoms, 3×3×3 k-mesh): 12 s (bands at 73 k-points) and 25 s (bands at 21 k-points) on 16 vCPUs (Intel Xeon).", "r²SCAN+rVV10+SOC single point with band energies (15 atoms, 16 k-points, bands at 12 k-points): 34 s on 16 vCPUs (Intel Xeon).", "Together these used 38 vCPU-minutes."]}}